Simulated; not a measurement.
{"formula": "HfIr3", "space_group": "Pm-3m", "property": "optical response and colour of a metal", "method": {"name": "r²SCAN", "program": "dft", "known_error": "In our tests on 21 metals, its reflectance near 633 nm missed the measured one by 4 percentage points in the median, but by 19 to 28 in copper, TiN and AuAl₂, and in an earlier test by 38 in VN."}, "notes": ["The spectrum is that of independent particles, without local fields or spin–orbit coupling. The free electrons' damping isn't calculated, but taken as 0.1 eV. The transitions between bands are smeared by 0.1 eV, and their lifetimes, which would smooth peaks and dips, are left out.", "A reflectance is a flat surface's at normal incidence, and the colour is that of its mirror reflection in daylight. They and ε are means over polarisations. The film is free-standing and has that mean ε, and the sunlight is AM1.5G. The sphere is far smaller than the wavelength, and a value for a range is a mean over photon energy. The dip is the lowest clear local minimum from 390 to 750 nm, and its place is only rough.", "The lowest plasmon is taken as the first energy at which ε₁ rises through zero with an ε₂ under 2, or under 5 if that zero is sharp. The strongest peak of energy loss can lie far higher. Over 8 eV ε₁ often grazes zero, so the plasmon can be many eV wide, and another zero could have counted. Its energy hasn't been tested against measurement."], "structure": {"cell": {"a": 3.942}, "sites": [["Hf", "1a", 0, 0, 0], ["Ir", "3c", 0, 0.5, 0.5]], "relaxed_in": "r²SCAN", "starting_structure": "a measured one from the Crystallography Open Database"}, "values": {"unscreened_plasma_energy_of_free_electrons_eV": 6.05, "lowest_plasmon_eV": 10.33, "interband_onset_eV": null, "reflectance_percent": {"450 nm": 43, "550 nm": 47, "633 nm": 53, "650 nm": 52}, "permittivity_at_633_nm": {"ε1": 3.4, "ε2": 22}, "dip_in_reflectance": {"wavelength_nm": 450, "reflectance_percent": 43}, "interband_ε2": {"0.5 eV": 49, "0.75 eV": 29, "1 eV": 29, "1.25 eV": 42, "1.5 eV": 23, "2 eV": 21, "3 eV": 24, "5 eV": 16}, "colour_CIELAB": {"L*": 75, "a*": 2, "b*": 3, "C*": 4}, "sunlight_absorbed_by_an_opaque_piece_percent": 41, "daylight_through_a_10_nm_film_percent": 24, "absorption_of_a_small_sphere_in_water_um2_per_um3": {"400 to 700 nm": 11, "700 to 1350 nm": 5.2}, "mean_interband_ε2_from_800_to_2500_nm": 33}, "ground_state": {"method": "r²SCAN", "program": "dft", "energy_above_hull_meV_per_atom": 0, "magnetic_order": "none"}, "notes_on_the_results": {"notes": ["The mean ε₁ first rises through zero at 1.04 eV, but with an ε₂ of 35 that is too damped to count as a plasmon. The lowest zero that is sharp, or has little loss, is the plasmon at 10.33 eV.", "Up to 8 eV, the mean ε₂ of the transitions between bands has local peaks of 45 at 1.2 eV, 24 at 3.1 eV and 37 at 4.1 eV. It is already over 1 at 0.3 eV, the lowest energy that is looked at, so no onset is given. A clear window, in which it stays under 1 just above the plasmon, is looked for only where the plasmon lies under 5 eV.", "Between 0.5 and 5 eV, a small sphere of it in water absorbs with its most prominent peak at 3.52 eV, where its cross-section for each volume is 18 μm² per μm³ and ε is 4.1 + 18i. By 5 eV that cross-section has risen further, to 30. The sphere's plasmon needs ε₁ near −3.5 and a small ε₂."]}, "run_times": {"this_property": ["r²SCAN single point with independent-particle optics (4 atoms, 11×11×11 k-mesh, 40 empty bands): 60 s on 4 vCPUs (AMD EPYC)."]}}